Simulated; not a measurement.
{"film": "W", "face": "W(110)", "precursor": "WBr5", "co_reactants": ["Al(CH3)3"], "about": "A calculated cycle of thermal atomic layer deposition (ALD), in growth on one face of the film itself, so it says nothing of nucleation on another material. Its values are calculated, and use a measurement only where they say so. The precursor and the process may never have been tried, and volatility wasn't calculated. * marks an adsorbed species, (g) a gas and (s) a solid. Formulas show which atoms are joined, and no multiple bonds.", "caveat": "In rev-vdW-DF2's tests of this slab with Cl, CO and an adatom, a finer k-mesh than the energies' moved an energy of adsorption by up to 0.04 eV (2.1%), a wider cell (where the site was the same) by 0.010 eV (0.5%), and more held layers by 0.02 eV (0.8%), where the percentages are of those energies' mean size.", "series": ["Thermal ALD on W(110) with Al(CH3)3, in which the metal's precursor changes", "Thermal ALD on W(110) from WBr5, in which the co-reactant changes", "Thermal ALD from WBr5 and Al(CH3)3, in which the film or its face changes"], "conditions": "WBr5 at 10 Pa for 2 s, then Al(CH3)3 at 100 Pa for 10 s, each followed by 5 s in vacuum. Single Al(CH3)3 units are in equilibrium with larger molecules, which are taken to land as such units with no barrier.", "method": {"slab": "The slab was cut from the crystal at rev-vdW-DF2's lattice (a = 3.172 Å), and is 6.7 Å thick, with its lowest 50% of atoms held.", "dft": "Plane-wave PAW DFT in our DFT code. Each adsorbed fragment and each step was calculated alone on a slab about 11 to 14 Å wide. Learned potentials proposed poses and paths, and rev-vdW-DF2 gave the structures and the adsorbates' harmonic vibrations. r²SCAN+rVV10, optB88-vdW and RPBE are single points on those. optB88-vdW is close kin to rev-vdW-DF2, so their agreement shows little. RPBE has no dispersion, and can leave a molecule unbound on those structures, which acts as a false barrier to its landing, so its kinetics means little for bulky precursors.", "network": "The steps were listed by rule: the loss of each ligand, the scissions of small fragments, chosen transfers of H and of ligands, and the ways to volatile products. A step outside that list may be faster. A metal complex or silane that any of our cycles doses is taken only in the pose in which it lands, even where a step makes it on the face. Some have a form that is lower by 0.2 to about 2 eV, so such a step can be far too slow. No step here joins C* to C2*, which can matter. The co-reactant by itself runs on all this cycle's steps, which depend on the precursor's ligands, so its own deposit, and whether growth counts as self-limited, can differ greatly between cycles on one face.", "rates": "Harmonic transition-state theory, on the adsorbates' own modes less a saddle's lowest, with those under 50 cm⁻¹ raised to that, and ideal gases with their full entropy. There's no tunnelling, and equivalent paths count once. Diffusion and a molecule's landing in its adsorbed state are assumed to have no barrier. An atom joins or leaves a solid, with no barrier, as a bare adatom. On a flat face a lone one usually lies well above the solid, so the last ligand may leave more easily at a real step or island. A metal atom can also do so with one of the face's O, as at a kink, and in a further run with one halogen. Either can give etching, which may or may not be real. Where DFT's layers of a compound film's own elements, or of Al or Zn, gather into islands, atoms also pass straight between those and the solids, which can speed etching as well as growth, though a step's values are a lone adatom's. Other atoms first have to leave theirs.", "simulation": "Our own mean-field rate equations, with 15 sites a nm² and nothing fitted to measurements, ran from the clean face for up to 100 cycles. Residues can go on building up for thousands, so even a growth that isn't marked as still changing may later fall, or stop. By-products never return, one with a metal, Si or B but no C or H leaves no faster than its vapour pressure in that functional allows (where it isn't also a reactant, and the calculated solids and 100 Pa of O2 can make it up; RPBE's is often many powers of ten above the others', and can give false etching), and the face keeps its structure. In a cycle, residues stay on top and block the face, and a solid that their chemical potentials favour is only noted. The precursor was also run by itself, on the steps that all its cycles on this face share, and once more with its metal's carbides, nitrides, oxides and phosphides free to grow and one atomic layer of the film within reach. Any carbon of its own can also become graphite, with no barrier, in a third such run, and in no other. In those three its own O, and its N except on a nitride, are crowded as its other fragments are. No other solid has a surface of its own, so the model can miss the growth of an oxide that ends a real window. The cycles ended sooner only where they repeated exactly, or were very slow to integrate. Any others are marked as still changing if their deposit varied by over 5% plus 0.005 atoms a nm² in the last 30, unless they swing. A swing's mean can depend on the time steps. Bare foreign adatoms that are under 1e-20 a site name no solid, unless the face also holds islands of them, or bare carbon chains. A gas whose solids weren't calculated is assumed to have another halide's vapour pressure: WBr3 takes WCl3's and WBr4 takes WCl4's. In rev-vdW-DF2 at 300 °C, 37 pairs of one metal's like chlorides, bromides and iodides, of which at least one was under 100 Pa, differed by a mean 0.8 powers of ten (6% of the free energy of vaporisation), and Mo's and Rh's fluorides by up to 4.", "crowding": "A fragment's binding weakens as in DFT's layers of it, or of one with the same two or more atoms other than H, and steeply beyond the densest, which a small cell can make too sharp for a large ligand. Any other, and NH3, is raised by the layer's spreading pressure times its van der Waals footprint, and if it's volatile by at most its binding. Any attraction in DFT's layers is left out, unless single atoms gather into islands. A gas with a calculated vapour pressure counts as volatile above 1e-4 Pa, a sharp switch that can itself start or stop the growth. Only this cycle's own layers lend their curves, so another cycle on this face may crowd the same fragment differently. A molecule that may lie on top of the layer takes almost no room, so one that evaporates slowly can pile up past a layer. A metal complex's saddle is raised as its reactants are, and any other by the mean of its two sides. There are no hydrogen bonds between unlike species, so NH3 and H2O are hindered too much. In 5678 of our rev-vdW-DF2 calculations of a fragment or a saddle in a layer of another, made after this rule was chosen, the mean rise was 0.52 eV, and 0.80 eV by this rule, whose mean error was 0.50 eV (77% of the rises' mean size). 40% of those layers were of O, CO, Cl or F, and 75% on pure metals. A full layer can jam, since a step's products need their whole size in it, which can give a false lack of growth. Growth can be very sensitive to those sizes: making one residue 7% smaller cut one cycle's a hundredfold, and giving fragments that differ only in H their own sizes, in place of one, moved some onsets by over 200 K, in several functionals alike. The model also assumes that H crowds only H, that bare metal atoms crowd only each other, that a co-reactant's own O, N, halogen, Si, B, Al or Zn species crowd only each other (but for O beside a halide or oxide precursor), and that all the rest crowd each other. In DFT's layers those groups do crowd each other. The assumption stands in for a real layer's defects and for reactions on top of it, so the groups' amounts can add up to more than a real face holds. One further run has a single group."}, "checks_against_measurements": ["This model missed our pass mark against published processes (70% of each outcome right, and temperatures within 50 K, better than guessing their median and 75% in order). So did an earlier version, whose cases guided its changes. It ran at its own doses, on flat faces, and is fitted to no case, but wasn't built blind to any. Growth counted, self-limited or not, at any temperature that the paper tried, unless one foreign solid stayed favoured. The figures are rev-vdW-DF2's. Its new cases are too few for a pass. Of 6 processes that grew the metal, it grew it in 3, but all of those are just old cases with one more dose. In 6 that grew an oxide or a nitride, it grew no metal, but nothing else either. For 7 precursors, its temperatures of decomposition were a mean 219 K from the published ones (42% of the absolute temperature; +162 K with its sign), or 120 K (23%; +40 K) if their carbon can become graphite, against 85 K for guessing their median. Many of the published ones are only upper bounds, and one is disputed. On the old cases, which are no test of the changes, it grew the metal in 19 of the 24 that did (RPBE in 4, and rev-vdW-DF2 in 2 if every adsorbate crowds every other), and wrongly in 3 of the 11 that didn't. It was off by 78 K (16%; +58 K) in 18 lowest reported temperatures of growth, against 47 K for guessing, and by 267 K (50%; +255 K) in 8 of decomposition, or 126 K (24%; +37 K) with graphite, against 86 K. Temperatures outside 50 to 650 °C count as those ends, and without graphite 9 of the 15 precursors didn't decompose below 650 °C. Most of the processes that grew the metal burn the ligands of Ru, Rh or Ir, and none confirms the model's growth from a chloride, or of a silicide or an aluminide.", "The model also missed our pass mark on published processes for Co, Cu, Ni, Pt, W and four nitrides, with no silicide or aluminide among them. They were listed beforehand, but the model was then changed after runs on closely related cycles, and a few weren't calculated. In rev-vdW-DF2 it grew the metal in 13 of 15 that did (7 if every adsorbate crowds every other, and 4 in RPBE), though two of those were only a Cu precursor's own decomposition. The count stayed at 13 until more of nitrogen's steps were added, which made it 14, but that came after these results had been seen, so the gain is no test. It grew the metal in just 2 of 12 more that had been set aside as poorer tests. It grew a conducting nitride in 2 of 10 that did, and only from 450 °C. Of 28 that gave an oxide, another nitride or nothing, it wrongly grew the conductor in 11 (4 with that crowding), and nothing in 14. With O₂ or O₃ as the only co-reactant, all 12 processes of Co, Cu, Ni and W really gave oxides, but it gave the metal in 7. It was off by a mean 122 K (23% of the absolute temperature; +89 K with its sign) in 11 lowest reported temperatures of growth, most of all on the nitrides, against 79 K for guessing their median. In 11 temperatures of decomposition, many only bounds and none on Cu or Ni, it was off by 264 K (51%; +264 K), or 135 K (26%; +84 K) with graphite, against 66 K. Those figures count as 650 °C the 2 that didn't grow below that, and the 7 that didn't decompose (1 with graphite).", "Against the tabulated enthalpies of 26 whole reactions of 12 precursors (halides, carbonyls and RuO₄), for each molecule of precursor, the mean absolute error was 1.57 eV (47% of the mean size) in rev-vdW-DF2, 1.59 (47%) in r²SCAN+rVV10, 1.94 (57%) in optB88-vdW and 1.76 (52%) in RPBE. Every one was too far uphill in every method, so the methods' spread doesn't show this error. VASP repeated three of them in all but RPBE, and was a further 0.05 to 0.36 eV uphill (2% to 13% of the error). In rev-vdW-DF2, 93 differences between them of over 0.3 eV (5.1 on average) were 15% off, and 95% had the right sign. So rev-vdW-DF2 missed our pass mark (0.5 eV and 15%). For 3 that burn two precursors' ligands, the mean absolute error was 5.53 eV (8.9% of the mean size) in rev-vdW-DF2, 4.46 (7.1%) in r²SCAN+rVV10, 5.67 (9.1%) in optB88-vdW and 4.88 (7.8%) in RPBE. So rev-vdW-DF2 missed our pass mark (the same).", "Against 15 barriers of small molecules on Ru, Rh, Ir and NiAl, derived from measurements (three are those of functionals that match molecular beams, one of them RPBE), the mean absolute error was 0.41 eV (46% of the mean size) in rev-vdW-DF2, 0.50 (55%) in r²SCAN+rVV10, 0.35 (39%) in optB88-vdW and 0.16 (18%) in RPBE. On average rev-vdW-DF2 put the 7 from the gas 0.56 eV (77%) too low, the 5 splittings on the surface 0.29 eV (31%) too low and the 3 recombinations 0.28 eV (22%) too high. In rev-vdW-DF2, 29 differences between them of over 0.2 eV (0.87 on average) were 58% off, and 86% had the right sign. So rev-vdW-DF2 missed our pass mark (0.2 eV and 25%, with differences under 50% off and 85% right in sign). RPBE met it. Trends between faces are barely tested. No measured case had a halogen, a precursor or a large ligand, or was on Mo or a silicide.", "Against 9 binding energies of H, O and small molecules on Ru, Rh and Ir, derived from measurements, the mean absolute error was 0.33 eV (29% of the mean size) in rev-vdW-DF2, 0.49 (43%) in r²SCAN+rVV10, 0.33 (29%) in optB88-vdW and 0.29 (25%) in RPBE. In rev-vdW-DF2, all of them were too strong. RPBE's error is mostly that of NH₃ and two alkanes, which it binds too weakly or not at all. In rev-vdW-DF2, 7 differences between them of over 0.2 eV (0.61 on average) were 25% off, and 100% had the right sign. So rev-vdW-DF2 missed our pass mark (0.2 eV and 25%, with differences under 50% off and 85% right in sign). Trends between faces are barely tested. No measured case had a halogen, a precursor or a large ligand, or was on Mo or a compound."], "this_network": {"fragments": 39, "steps": {"with a saddle": 43, "with no saddle on their lowest proposed path": 7, "with an estimated top": 5, "dropped, since a fragment of theirs falls apart by itself": 4, "left out for want of a value": 1}, "layers": 9, "left_out": ["Al(CH3)3Br* + WBr4* → Al(CH3)2Br* + W(CH3)Br4*"]}, "how_steps_are_given": "Each functional's list is the reaction energy and the barrier (electronic, in eV), and log10 of the rate constant per second at 200, 300 and 400 °C. All are for the bare face, and count from reactants that lie apart, so crowding changes them. A rate is the constant times each reactant's coverage, and a landing's is for one site at its dose's pressure. The bonds and the prefactor are rev-vdW-DF2's, and the prefactor goes with the electronic barrier at 300 °C. The lists of fastest steps rank only scissions, chosen transfers and desorption, and not additions or most other reverse steps, which may be faster.", "cycle": {"simulation": "rev-vdW-DF2's at 400 °C", "outcome": "no growth of W, with solid C favoured", "route": "A closed route for one unit of film, which doesn't run at any useful rate. It's pieced together from the commonest steps in any of that simulation's cycles, with a preference for taking up a co-reactant and for ordinary by-products.", "net": {"reaction": "WBr5(g) + 5/3 Al(CH3)3(g) → W(s) + 5/3 AlBr3(g) + 5/4 C2H4(g) + 5/2 CH4(g)", "electronic energy, and free energy at 200, 300 and 400 °C with each gas at 1 bar, in eV": {"rev-vdW-DF2": [-4.48, -5.75, -6.01, -6.26], "r²SCAN+rVV10": [-4.58, -5.85, -6.11, -6.36], "optB88-vdW": [-4.28, -5.55, -5.8, -6.05], "RPBE": [-4.58, -5.85, -6.11, -6.35]}, "agreement": "The functionals agree on the sign at 300 °C, where they differ by up to 0.31 eV, or 5% of its mean size.", "by_other_methods": {"about": "Enthalpy at 298 K, partly from measurement. The gases and the solid's free atoms are in each method, in Gaussians, with rev-vdW-DF2's vibrations. The atoms condense by their elements' measured enthalpies of sublimation (CRC Handbook, 2000), and a compound forms from its elements in rev-vdW-DF2. It has no spin–orbit coupling, whose lowering of a heavy atom would put deposition further downhill. No rate or simulation uses it. Against the tabulated enthalpies of 12 reductions of gaseous halides and oxides by H₂, the mean absolute error was 0.46 eV (20% of the mean size) in ωB97M-V, 0.55 (23%) in ωB97M(2) and 0.35 (15%) in CCSD(T). So ωB97M-V missed our pass mark (0.5 eV and 15%). On the 26 reactions by which the slabs' methods were checked, the mean absolute error was 0.72 eV (21% of the mean size) in ωB97M-V, 0.85 (25%) in ωB97M(2) and 0.32 (9.4%) in CCSD(T). On the 3 that burn ligands, the mean absolute error was 1.68 eV (2.7% of the mean size) in ωB97M-V, 1.68 (2.7%) in ωB97M(2) and 0.32 (2.1%) in CCSD(T) (on the 1 that gave a value). No scored case had Rh or Ir.", "enthalpy_at_25_°C_eV": {"CCSD(T)": -5.32, "ωB97M-V": -5.44, "ωB97M(2)": -4.76}}}, "doses": [{"dose": "WBr5", "sum": "WBr5(g) → W(s) + 5 Br*", "steps": [{"step": "WBr5(g) → WBr5*", "rev-vdW-DF2": [-6.15, 0.0, 3.5, 3.5, 3.4], "r²SCAN+rVV10": [-6.75, 0.0, 3.5, 3.5, 3.4], "optB88-vdW": [-5.93, 0.0, 3.5, 3.5, 3.4], "RPBE": [-3.9, 0.0, 3.5, 3.5, 3.4]}, {"step": "WBr5* → WBr2* + 3 Br*, with no saddle by assumption", "note": "Many starts of WBr5* fell apart as they relaxed on the learned potential PET-MAD, so the simulation lets it split and rejoin with no saddle, beside any path that has one. DFT didn't test that.", "reaction_energy_eV": {"rev-vdW-DF2": -2.55, "r²SCAN+rVV10": -2.72, "optB88-vdW": -2.51, "RPBE": -2.64}}, {"step": "WBr2* → WBr* + Br*", "rev-vdW-DF2": [0.02, 0.46, 7.9, 8.7, 9.3], "r²SCAN+rVV10": [-0.11, 0.44, 8.1, 8.9, 9.5], "optB88-vdW": [0.03, 0.49, 7.5, 8.4, 9.1], "RPBE": [-0.17, 0.55, 7.0, 8.0, 8.7], "bonds_at_the_saddle": "W–Br 2.93 Å", "log10_prefactor": 12.8}, {"step": "WBr* → W* + Br*", "rev-vdW-DF2": [-0.19, 0.23, 10.0, 10.4, 10.7], "r²SCAN+rVV10": [-0.2, 0.29, 9.4, 9.9, 10.3], "optB88-vdW": [-0.12, 0.26, 9.7, 10.2, 10.5], "RPBE": [0.14, 0.54, 6.8, 7.7, 8.4], "bonds_at_the_saddle": "W–Br 2.94 Å", "log10_prefactor": 12.5}, {"step": "W* → W(s)", "reaction_energy_eV": {"rev-vdW-DF2": -1.3, "r²SCAN+rVV10": -1.36, "optB88-vdW": -1.22, "RPBE": -1.2}}]}, {"dose": "Al(CH3)3", "sum": "5/3 Al(CH3)3(g) + 5 Br* → 5/3 AlBr3(g) + 5/4 C2H4(g) + 5/2 CH4(g)", "steps": [{"step": "Al(CH3)3(g) → Al(CH3)3*", "times": "5/3", "rev-vdW-DF2": [-1.88, 0.0, 5.0, 4.9, 4.9], "r²SCAN+rVV10": [-2.29, 0.0, 5.0, 4.9, 4.9], "optB88-vdW": [-1.76, 0.0, 5.0, 4.9, 4.9], "RPBE": [-0.6, 0.0, 5.0, 4.0, 3.3]}, {"step": "Al(CH3)3* → Al(CH3)2* + CH3*", "times": "5/3", "rev-vdW-DF2": [-0.66, 0.05, 12.3, 12.4, 12.5], "r²SCAN+rVV10": [-0.7, 0.08, 11.9, 12.2, 12.3], "optB88-vdW": [-0.6, 0.02, 12.6, 12.7, 12.8], "RPBE": [-0.79, 0.0, 13.0, 13.1, 13.1], "bonds_at_the_saddle": "Al–C 2.16 Å", "log10_prefactor": 12.9}, {"step": "Al(CH3)2* → Al(CH3)* + CH3*", "times": "5/3", "note": "Its lowest proposed path had no saddle. Any further barrier is the height of a pose on that path over the lowest one.", "rev-vdW-DF2": [-0.77, 0.0, 13.0, 13.1, 13.1], "r²SCAN+rVV10": [-0.89, 0.0, 13.0, 13.1, 13.1], "optB88-vdW": [-0.66, 0.0, 13.0, 13.1, 13.1], "RPBE": [-0.68, 0.0, 13.0, 13.1, 13.1], "log10_prefactor": 13.1}, {"step": "CH3* → CH2* + H*", "times": "5/2", "rev-vdW-DF2": [-0.43, 0.58, 8.4, 9.3, 10.0], "r²SCAN+rVV10": [-0.52, 0.62, 8.0, 8.9, 9.6], "optB88-vdW": [-0.39, 0.6, 8.1, 9.1, 9.7], "RPBE": [-0.39, 0.62, 8.0, 9.0, 9.7], "bonds_at_the_saddle": "C–H 1.69 Å", "log10_prefactor": 14.4}, {"step": "Al(CH3)* + H* → Al* + CH4*", "times": "5/3", "rev-vdW-DF2": [0.79, 1.96, -7.9, -4.2, -1.7], "r²SCAN+rVV10": [0.98, 2.1, -9.3, -5.4, -2.7], "optB88-vdW": [0.75, 2.0, -8.3, -4.6, -2.0], "RPBE": [0.78, 2.04, -8.6, -4.9, -2.2], "bonds_at_the_saddle": "Al–C 2.14 Å, C–H 1.49 Å", "log10_prefactor": 13.0}, {"step": "2 CH2* → C2H4*", "times": "5/4", "rev-vdW-DF2": [0.39, 1.2, -0.6, 1.7, 3.3], "r²SCAN+rVV10": [0.46, 1.28, -1.5, 1.0, 2.7], "optB88-vdW": [0.36, 1.17, -0.4, 1.9, 3.5], "RPBE": [0.34, 1.18, -0.4, 1.9, 3.5], "bonds_at_the_saddle": "C–C 2.13 Å", "log10_prefactor": 12.2}, {"step": "C2H4* → C2H4(g)", "times": "5/4", "rev-vdW-DF2": [1.88, 1.88, -3.1, 0.4, 2.8], "r²SCAN+rVV10": [2.23, 2.23, -6.9, -2.7, 0.2], "optB88-vdW": [1.7, 1.7, -1.3, 1.9, 4.1], "RPBE": [1.05, 1.05, 5.6, 7.6, 9.0], "log10_prefactor": 16.9}, {"step": "CH3* + H* → CH4*", "times": "5/6", "rev-vdW-DF2": [0.86, 1.56, -2.5, 0.6, 2.7], "r²SCAN+rVV10": [1.15, 1.82, -5.2, -1.7, 0.7], "optB88-vdW": [0.69, 1.47, -1.5, 1.3, 3.3], "RPBE": [0.42, 1.4, -0.8, 2.0, 3.9], "bonds_at_the_saddle": "C–H 1.50 Å", "log10_prefactor": 14.3}, {"step": "CH4* → CH4(g)", "times": "5/2", "rev-vdW-DF2": [0.12, 0.12, 11.3, 11.3, 11.3], "r²SCAN+rVV10": [0.15, 0.15, 11.0, 11.0, 11.1], "optB88-vdW": [0.15, 0.15, 10.9, 11.0, 11.0], "RPBE": [-0.07, 0.0, 13.0, 13.0, 12.7], "log10_prefactor": 12.4}, {"step": "Al* + Br* → AlBr*", "times": "5/3", "rev-vdW-DF2": [0.35, 0.55, 6.8, 7.8, 8.5], "r²SCAN+rVV10": [0.4, 0.65, 5.7, 6.9, 7.8], "optB88-vdW": [0.27, 0.55, 6.8, 7.8, 8.5], "RPBE": [-0.06, 0.58, 6.5, 7.6, 8.3], "bonds_at_the_saddle": "Al–Br 3.17 Å", "log10_prefactor": 12.6}, {"step": "AlBr* + Br* → AlBr2*", "times": "5/3", "rev-vdW-DF2": [0.37, 0.39, 8.5, 9.3, 9.8], "r²SCAN+rVV10": [0.42, 0.44, 7.9, 8.8, 9.3], "optB88-vdW": [0.38, 0.38, 8.6, 9.3, 9.8], "RPBE": [0.43, 0.44, 7.9, 8.8, 9.3], "bonds_at_the_saddle": "Al–Br 3.41 Å", "log10_prefactor": 12.6}, {"step": "AlBr2* + Br* → AlBr3*", "times": "5/3", "rev-vdW-DF2": [0.77, 0.78, 4.3, 5.8, 6.8], "r²SCAN+rVV10": [0.84, 0.85, 3.5, 5.1, 6.2], "optB88-vdW": [0.67, 0.69, 5.3, 6.6, 7.4], "RPBE": [0.78, 0.8, 4.1, 5.5, 6.6], "bonds_at_the_saddle": "Al–Br 2.56 Å", "log10_prefactor": 12.6}, {"step": "AlBr3* → AlBr3(g)", "times": "5/3", "rev-vdW-DF2": [2.77, 2.77, -12.1, -7.2, -3.7], "r²SCAN+rVV10": [3.14, 3.14, -16.0, -10.4, -6.5], "optB88-vdW": [2.7, 2.7, -11.4, -6.6, -3.3], "RPBE": [1.51, 1.51, 1.3, 3.9, 5.7], "log10_prefactor": 17.1}]}]}, "competing_reactions": {"fastest_steps_of_each_reactant_and_ligand": {"WBr5*": [{"step": "WBr5* + Al* → WBr4* + AlBr*", "note": "In DFT further bonds parted beyond its top.", "rev-vdW-DF2": [-0.78, 0.0, 13.0, 13.1, 13.1], "r²SCAN+rVV10": [-0.84, 0.0, 13.0, 13.1, 13.1], "optB88-vdW": [-0.83, 0.0, 13.0, 13.1, 13.1], "RPBE": [-1.07, 0.0, 13.0, 13.1, 13.1], "bonds_at_the_saddle": "W–Br 2.71 Å, Br–Al 3.10 Å", "log10_prefactor": 13.1}, {"step": "WBr5* + Al(CH3)3* → Al(CH3)3Br* + WBr4*", "note": "Its top isn't a converged saddle, but is held where a learned potential's was.", "rev-vdW-DF2": [-1.19, 0.0, 13.0, 13.1, 13.1], "r²SCAN+rVV10": [-1.23, 0.0, 13.0, 13.1, 13.1], "optB88-vdW": [-1.16, 0.0, 13.0, 13.1, 13.1], "RPBE": [-1.08, 0.0, 13.0, 13.1, 13.1], "log10_prefactor": 13.1}, {"step": "WBr5* → WBr2* + 3 Br*, with no saddle by assumption", "values": "as above"}, {"step": "WBr5* → WBr5(g)", "rev-vdW-DF2": [6.15, 6.15, -46.5, -35.2, -27.4], "r²SCAN+rVV10": [6.75, 6.75, -52.9, -40.5, -31.9], "optB88-vdW": [5.93, 5.93, -44.2, -33.3, -25.8], "RPBE": [3.9, 3.9, -22.5, -15.5, -10.6], "log10_prefactor": 18.8}], "Al(CH3)3*": [{"step": "WBr5* + Al(CH3)3* → Al(CH3)3Br* + WBr4*", "values": "as above"}, {"step": "Al(CH3)3* → Al(CH3)2* + CH3*", "values": "as above"}, {"step": "Al(CH3)3* → Al(CH3)3(g)", "rev-vdW-DF2": [1.88, 1.88, -0.7, 2.8, 5.2], "r²SCAN+rVV10": [2.29, 2.29, -5.1, -0.9, 2.1], "optB88-vdW": [1.76, 1.76, 0.6, 3.8, 6.1], "RPBE": [0.6, 0.6, 12.9, 13.1, 13.1], "log10_prefactor": 19.3}], "CH3*": [{"step": "CH3* → CH2* + H*", "values": "as above"}, {"step": "CH3* → CH3(g)", "rev-vdW-DF2": [2.71, 2.71, -11.5, -6.5, -3.1], "r²SCAN+rVV10": [2.76, 2.76, -11.9, -6.9, -3.4], "optB88-vdW": [2.58, 2.58, -10.0, -5.3, -2.1], "RPBE": [2.09, 2.09, -4.8, -1.1, 1.5], "log10_prefactor": 17.3}]}, "the_precursor_alone": {"about": "One dose and purge of the precursor on the clean face at 400 °C, in rev-vdW-DF2's simulation.", "gases_given_off_less_taken_up_per_nm2": {"WBr5(g)": -1800, "WBr4(g)": 1800, "Br2(g)": 890, "Br(g)": 0.23}, "left_on_each_nm2": {"Br*": 8.7}, "doubt": "For its gases to leave at 400 °C, the model's crowding has to weaken their binding: WBr4's by at least 3.2 eV, Br2's by at least 3.0 eV and Br's by at least 1.8 eV. On a real face they may stay, or react in another way.", "one_of_its_routes": "WBr5(g) → WBr4(g) + 1/2 Br2(g)", "steps": [{"step": "WBr5(g) → WBr5*", "values": "as above"}, {"step": "WBr5* → WBr4* + Br*", "note": "In DFT further bonds parted beyond its top.", "rev-vdW-DF2": [-1.13, 0.02, 12.1, 12.1, 12.1], "r²SCAN+rVV10": [-1.24, 0.02, 12.1, 12.1, 12.1], "optB88-vdW": [-1.11, 0.03, 12.0, 12.0, 12.1], "RPBE": [-1.01, 0.05, 11.8, 11.9, 12.0], "bonds_at_the_saddle": "W–Br 2.79 Å", "log10_prefactor": 12.3}, {"step": "WBr4* → WBr4(g)", "rev-vdW-DF2": [5.88, 5.88, -43.3, -32.6, -25.1], "r²SCAN+rVV10": [6.17, 6.17, -46.4, -35.1, -27.2], "optB88-vdW": [5.68, 5.68, -41.2, -30.8, -23.6], "RPBE": [3.65, 3.65, -19.6, -13.0, -8.4], "log10_prefactor": 19.1}, {"step": "2 Br* → Br2(g)", "times": "1/2", "note": "No minimum was found for Br2*, whose pieces stand for it.", "rev-vdW-DF2": [5.32, 5.32, -40.1, -30.3, -23.5], "r²SCAN+rVV10": [5.9, 5.9, -46.3, -35.5, -27.9], "optB88-vdW": [5.25, 5.25, -39.3, -29.7, -23.0], "RPBE": [4.37, 4.37, -29.9, -22.0, -16.4], "log10_prefactor": 16.4}]}, "by_thermodynamics": {"about": "Each reactant's most favourable overall reaction by itself or with the film, whatever its rate, among the calculated solids and this network's gases, by rev-vdW-DF2's free energy at 300 °C.", "WBr5": "none", "Al(CH3)3": {"reaction": "13/4 W(s) + Al(CH3)3(g) → 1/4 WAl4(s) + 3 WC(s) + 9/2 H2(g)", "electronic energy, and free energy at 200, 300 and 400 °C with each gas at 1 bar, in eV": {"rev-vdW-DF2": [-0.54, -2.71, -3.0, -3.29], "r²SCAN+rVV10": [-0.1, -2.28, -2.56, -2.85], "optB88-vdW": [-0.28, -2.45, -2.74, -3.03], "RPBE": [0.83, -1.34, -1.63, -1.92]}, "agreement": "The functionals agree on the sign at 300 °C, where they differ by up to 1.37 eV, or 55% of its mean size."}}, "decomposition_in_the_gas": {"method": "Single points in Gaussian bases in our DFT code, on PBE0-D3(BJ) structures, for the single steps that a search with the learned potential OrbMol-v2 found likeliest. Saddles have transition-state theory's rates, and bonds that break without one a ceiling, from rejoining at every collision. The rates are for 10 Pa of the vapour in 100 Pa of N2, and are forward ones alone, so less is lost where the products rejoin. Surfaces, chains and routes of several steps aren't counted, and can be far faster. Against 5 measured rates of silanes' and aluminium alkyls' eliminations at high pressure, the rates were off by a mean factor of 18.1 in ωB97M-V, 19.8 in PBE0-D3(BJ) and 86.0 in r²SCAN-D4. As free-energy barriers, in ωB97M-V, 8 differences between them of over 0.2 eV (0.68 on average) were 29% off, and 100% had the right sign. So ωB97M-V missed our pass mark (tenfold, with differences under 50% off and 85% right in sign). No transition metal's rate was checked, nor the slowing at low pressure. These rates aren't in the simulation.", "WBr5": {"fastest_at_400_°C": "WBr5 → WBr4 + Br", "log10 of a ceiling on the calculated channels' forward rate per second at 200, 300 and 400 °C": {"ωB97M-V": [-2.6, 0.2, 1.9], "PBE0-D3(BJ)": [-5.3, -1.8, 0.4], "r²SCAN-D4": [-6.3, -2.6, -0.2], "ωB97M(2)": [-5.9, -2.2, 0.1], "CCSD(T)": [-4.8, -1.4, 0.7]}}, "Al(CH3)3": {"fastest_at_400_°C": "Al(CH3)3 → Al(CH3)2 + CH3", "log10 of a ceiling on the calculated channels' forward rate per second at 200, 300 and 400 °C": {"ωB97M-V": [-21.6, -14.8, -9.9], "PBE0-D3(BJ)": [-18.9, -12.6, -8.1], "r²SCAN-D4": [-17.6, -11.4, -7.1], "ωB97M(2)": [-21.1, -14.3, -9.6], "CCSD(T)": [-20.3, -13.7, -9.0]}}}}, "simulated_growth": {"about": "Simulated every 25 °C. Growth is the metal's atoms a nm² in the last cycle, and counts from 0.15. It's unlimited, as in chemical vapour deposition, if it's over 30 or if a dose of the precursor by itself still deposits over a quarter as much after 200 to 1,900 s of it, on the shared steps, which lack any traps or routes that this cycle's add. That deposit may then still be changing, by tenfold or more. What one reactant deposits otherwise is named at about that share, and etching is a net loss of the metal. Such rates assume an endless supply of gas. Self-limited growth needn't be saturated, since the cycle may clear the residues that stop a reactant by itself. A window is where growth is self-limited, the metal's share of the deposit is within 9 at.% of the film's, the precursor doesn't go on depositing with its residues, and no foreign solid is named. One is named only if it's favoured at the end of every dose (in unlimited growth, of the precursor's), among the elements and the incomplete set of compounds, nearly all binary, that were calculated. The face also has to hold over one atom a nm² of each of its foreign elements, even if only in whole ligands, so a solid may be favoured within a window too. Of several, the one that gains most for each of its atoms is named, though another may be more stable. All four functionals put every checked deposition from a halide, a carbonyl or RuO4 too far uphill, by about half of its enthalpy's mean size, so a lack of growth, or etching, may be false even where they agree.", "doubt": "WBr4 (which is assumed to be as volatile as WCl4) leaves as fast as its vapour pressure in the model allows at 150 °C in rev-vdW-DF2; 200 °C in optB88-vdW. That rate is an upper bound, and the pressure can be several powers of ten off, so any etching, onset or end of growth there is unsure.", "rev-vdW-DF2": {"outcomes": {"50 to 650 °C": "no growth of W, with solid C favoured"}, "°C": [100, 150, 200, 250, 300, 350, 400], "W in a cycle": [0, 0, 0, 0, 0, 0, 0], "W from the precursor alone": [0, 0, 0, 0, 0, 0, 0], "at_400_°C_where_the_cycles_give_no_growth": {"left_on_each_nm2": {"C2*": 7.0, "AlBr2*": 2.5, "Al(CH3)*": 1.6, "Al*": 0.67}}}, "r²SCAN+rVV10": {"outcomes": {"50 to 650 °C": "no growth of W, with solid C favoured"}, "°C": [100, 150, 200, 250, 300, 350, 400], "W in a cycle": [0, 0, 0, 0, 0, 0, 0], "W from the precursor alone": [0, 0, 0, 0, 0, 0, 0], "at_400_°C_where_the_cycles_give_no_growth": {"left_on_each_nm2": {"C2*": 7.0, "Al(CH3)*": 2.9, "AlBr2*": 1.4, "Al*": 1.2}}}, "optB88-vdW": {"outcomes": {"50 to 650 °C": "no growth of W, with solid C favoured"}, "°C": [100, 150, 200, 250, 300, 350, 400], "W in a cycle": [0, 0, 0, 0, 0, 0, 0], "W from the precursor alone": [0, 0, 0, 0, 0, 0, -0.069], "at_400_°C_where_the_cycles_give_no_growth": {"left_on_each_nm2": {"C2*": 7.0, "Al(CH3)*": 2.3, "AlBr2*": 1.7, "Al(CH3)Br*": 0.81}}}, "RPBE": {"outcomes": {"50 to 650 °C": "no growth of W, with solid C favoured"}, "°C": [100, 150, 200, 250, 300, 350, 400], "W in a cycle": [0, 0, 0, 0, 0, 0, 0], "W from the precursor alone": [0, 0, 0, 0, -0.015, -0.1, -1.5], "at_400_°C_where_the_cycles_give_no_growth": {"left_on_each_nm2": {"C2*": 7.0, "Al*": 1.9, "Al(CH3)*": 1.4}}}, "rev-vdW-DF2, if every adsorbate crowds every other": {"50 to 425 °C": "no growth of W", "450 to 650 °C": "no growth of W, with solid WC favoured"}, "rev-vdW-DF2, if a metal atom can join or leave the film with one halogen, as at a kink": {"50 to 650 °C": "no growth of W, with solid C favoured"}}, "one_simulated_cycle": {"about": "Cycle 100 of rev-vdW-DF2's simulation at 400 °C, on each nm². Only the largest amounts are given.", "doses": [{"dose": "WBr5", "gases_given_off_less_taken_up": {}, "left_after_its_purge": {"C2*": 7.0, "AlBr2*": 2.5, "Al(CH3)*": 1.6, "Al*": 0.67, "Al(CH3)Br*": 0.5, "AlBr*": 0.18}}, {"dose": "Al(CH3)3", "gases_given_off_less_taken_up": {"CH3(g)": 0.0083}, "left_after_its_purge": {"C2*": 7.0, "AlBr2*": 2.5, "Al(CH3)*": 1.6, "Al*": 0.67, "Al(CH3)Br*": 0.5, "AlBr*": 0.18}}], "atoms_still_piling_up_in_each_cycle": {"H": 0.015}}, "simulated_window_up_to_400_°C": {"rev-vdW-DF2": "none", "r²SCAN+rVV10": "none", "optB88-vdW": "none", "RPBE": "none", "agreement": "No functional has one.", "rev-vdW-DF2, if every adsorbate crowds every other": "none", "rev-vdW-DF2, if the steps whose tops weren't found have no barrier": "none", "rev-vdW-DF2, if a metal atom can join or leave the film with one halogen, as at a kink": "none"}}